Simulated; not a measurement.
{"formula": "NaInTe2", "space_group": "I4/mcm", "property": "the gap and the moments in a hybrid functional", "method": {"name": "a hybrid functional, starting from the crystal as relaxed in r²SCAN+rVV10", "program": "dft", "settings": {"hybrid": "PBE0"}, "run_in": "PBE0", "as_run": ["The DFT code calculated the crystal as relaxed in r²SCAN+rVV10, with no atom moved, in PBE0, which has 25% exact exchange at every range, with the rest of exchange and correlation from PBE."], "in_general": "Bands and any moments are made self-consistent in the hybrid from the ground state's magnetic order, with atoms held and without spin–orbit coupling. The less a crystal screens, the more exact exchange it needs. In our tests against 125 nonmagnetic solids' measured gaps, HSE06 was mostly nearer where PBE0 gave under 5 eV, which averaged 0.5 too wide. PBE0 was nearer above. Beyond 6.5 eV both fell short. The DFT code gives the levels and the moments, and our own scripts find the band edges among them.", "caveats": ["Spin–orbit coupling, which is left out, may narrow this gap. In our tests on 257 tellurides, pooled over methods from PBE and r²SCAN to hybrids and G₀W₀, it took 0.2 eV off the gap in the median, and up to 0.6."]}, "notes": ["The DFT code calculated the crystal as relaxed in r²SCAN+rVV10, with no atom moved, in PBE0, which has 25% exact exchange at every range, with the rest of exchange and correlation from PBE."], "values": {"band_gap_by_PBE0_in_eV": 1.98}, "structure": {"cell": {"a": 8.279, "c": 7.198}, "sites": [["Na", "4a", 0, 0, 0.25], ["In", "4b", 0, 0.5, 0.25], ["Te", "8h", 0.1855, 0.6855, 0]], "relaxed_in": "r²SCAN+rVV10", "starting_structure": "a measured one from the Crystallography Open Database"}, "notes_on_the_results": {"notes": ["Band gap (PBE0): 1.98 eV, indirect, from a point near k = (0.19, 0.19, 0) to the zone-boundary point k = (1, 0, 0). The least direct gap is 2.17 eV, at the zone-boundary point k = (1, 0, 0). Spin–orbit coupling, which is left out, may narrow this gap. In our tests on 257 tellurides, pooled over methods from PBE and r²SCAN to hybrids and G₀W₀, it took 0.2 eV off the gap in the median, and up to 0.6. r²SCAN+rVV10's own gap is 0.96 eV, and its least direct gap is 1.11 eV. Here k is in the reciprocal axes of the conventional cell."]}, "run_times": {"this_calculation": ["PBE0 single point (8 atoms, 4×4×4 k-mesh): 31 s on 16 vCPUs (AMD EPYC).", "PBE0 single point with band energies (8 atoms, 4×4×4 k-mesh, bands at 4 k-points): 22 s on 16 vCPUs (AMD EPYC).", "Together these used 14 vCPU-minutes."]}}